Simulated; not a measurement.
{"material": "amorphous Si₀.₉Sn₀.₁O₂ on monolayer MoSe₂", "family": "amorphous insulators on monolayer channels", "design": {"channel": "MoSe2", "host": "Si", "guest": "Sn", "share": 0.1, "nitrogen": 0}, "what": "one periodic stack of amorphous Si₀.₉Sn₀.₁O₂ and monolayer MoSe₂, with two interfaces", "formula": "Mo12Sn5H8O96Se24Si41", "method": "A stack is periodic, with one perfect trigonal prismatic sheet of 12 formula units between the two faces of a film of the insulator. The film was melted and quenched alone by the learned potential PET-MAD, with every mass set to 25 u, and four hydrogens on each face, which extra anions balance (two H₂O in an oxide). Restraints kept it within 21 Å, the anions apart, and each hydrogen on an anion near its face. That potential, with D3's dispersion, laid the sheet on the film and set the stack's height. Then r²SCAN+rVV10 relaxed its atoms for up to about eight steps at Γ, and r²SCAN at one other k-point lined up the sheet and the film's middle by the potentials at their atoms. The insulator's edges are medians over 6 cells of the glass alone, which PET-MAD quenched and r²SCAN relaxed. They are from PBE0 with 1/ε∞ of exact exchange, in one snapshot of PET-MAD's zero-point and 300 K vibrations. The sheet is cut from the 2H crystal, as r²SCAN+rVV10 relaxes that. Its edges are the free sheet's in HSE06, each moved as spin–orbit coupling moves r²SCAN's. The code is our DFT code, but for the crystal, the spin–orbit shifts and the glass's ε∞, which are VASP's.", "check_against_measurements": {"summary": "This method failed its check, against 20 barriers for holes by photoemission on MoS₂ and WS₂ of one or more layers. A change of insulator was 1.31 eV off (root mean square), where 0.5 was allowed and predicting no change gives 1.28. The values were 1.0 eV off, and the worst, one each of TiO₂ and ZnO, 2.5 eV. Three changes of channel on silica were 0.95 eV off, against 0.57. Six conduction edges by internal photoemission were from 0.4 eV too low to 1.4 eV too high. These figures are from before hydrogen was tethered to the anions in the melt. The channel's gap, which the barrier for electrons subtracts, is unchecked, as are the density, the permittivity and the bonds.", "properties": {}}, "caveats": ["The barriers rest on the dipoles of the film's faces, which the potential and the assumed amount of hydrogen set, and the standard errors leave that out. The potential feels no long-range field, and nothing keeps a film unpolarised. So a stack's barriers are for the film's middle, between faces whose own can differ by 2 eV. An insulator that is grown on a sheet may meet it quite differently, and its screening of the sheet's gap isn't included.", "A stack has a gap if r²SCAN gives it over 0.3 eV at its one k-point. The others are averaged in, and the mean is unsound if they are the majority.", "By our own rule, a cell is partly crystallised if its cations' strongest Bragg peak is over half a perfect crystal's. Glassy ones have 0.15 to 0.4 of it, and some lie between.", "The hybrid's gaps of these glasses can miss those of real films by about 2 eV either way. Silica's is 9.9 eV against a measured 8.9 (Afanas'ev and Stesmans, 2000).", "The quick quench leaves defects in some films, such as molecules of water, or silicon with under four anions."], "this_stack": {"electron_barrier_ev": 2.654, "hole_barrier_ev": 5.068, "r2scan_gap_at_one_k_point_ev": 1.309}, "mean_of_all_stacks": {"electron_barrier_ev": null, "hole_barrier_ev": null, "percent_with_a_gap": 43.75}, "partly_crystallised": false, "strongest_bragg_peak_of_the_cations": 0.208, "closest_pair_across_without_hydrogen": {"atoms": "Se–O", "angstrom": 3.01}, "hydrogens_on_no_anion": 0, "oxygens_with_two_or_more_hydrogens": 2, "silicons_with_under_four_anions": 0, "quench_ps": 13.8, "structure_from_learned_potential": {"lattice_angstrom": [[11.46, 0.0, 0.0], [-5.73, 9.924, 0.0], [0.0, 0.0, 27.298]], "sites_fractional": [["Mo", 0.1537, 0.6513, 0.0557], ["Se", 0.8208, 0.3199, 0.9947], ["Se", 0.8213, 0.319, 0.116], ["Mo", 0.322, 0.9865, 0.0556], ["Se", 0.9873, 0.652, 0.995], ["Se", 0.988, 0.6524, 0.1165], ["Mo", 0.1551, 0.1528, 0.0556], ["Se", 0.8213, 0.8191, 0.9949], ["Se", 0.8211, 0.8194, 0.1161], ["Mo", 0.3225, 0.4857, 0.0556], ["Se", 0.9883, 0.1522, 0.9946], ["Se", 0.9876, 0.1531, 0.1154], ["Mo", 0.4883, 0.8186, 0.0559], ["Se", 0.1558, 0.4856, 0.9952], ["Se", 0.1553, 0.4852, 0.1153], ["Mo", 0.4882, 0.3202, 0.0563], ["Se", 0.1545, 0.9856, 0.9953], ["Se", 0.1557, 0.986, 0.1157], ["Mo", 0.6546, 0.6526, 0.0556], ["Se", 0.3222, 0.3191, 0.9949], ["Se", 0.3206, 0.3191, 0.1167], ["Mo", 0.8213, 0.9856, 0.0555], ["Se", 0.4885, 0.6527, 0.9949], ["Se", 0.4881, 0.6525, 0.1165], ["Mo", 0.6543, 0.1531, 0.0556], ["Se", 0.3201, 0.8175, 0.9957], ["Se", 0.3213, 0.819, 0.1162], ["Mo", 0.8209, 0.486, 0.0559], ["Se", 0.4882, 0.1551, 0.9956], ["Se", 0.488, 0.1528, 0.1166], ["Mo", 0.9878, 0.8188, 0.0557], ["Se", 0.6543, 0.4858, 0.9953], ["Se", 0.6551, 0.487, 0.1167], ["Mo", 0.9879, 0.3192, 0.0551], ["Se", 0.6542, 0.9859, 0.9953], ["Se", 0.6548, 0.9861, 0.1162], ["O", 0.2684, 0.3621, 0.7277], ["Sn", 0.6788, 0.9724, 0.7516], ["O", 0.4372, 0.6436, 0.3073], ["O", 0.74, 0.9493, 0.6876], ["O", 0.0662, 0.2851, 0.5521], ["O", 0.801, 0.906, 0.5224], ["O", 0.1991, 0.0809, 0.6155], ["O", 0.04, 0.8569, 0.5704], ["O", 0.0534, 0.4339, 0.295], ["Si", 0.9664, 0.4924, 0.2653], ["O", 0.9503, 0.6085, 0.5925], ["Si", 0.4938, 0.0741, 0.5357], ["O", 0.4397, 0.756, 0.5933], ["O", 0.1486, 0.4947, 0.7234], ["Si", 0.1361, 0.2501, 0.5081], ["O", 0.8278, 0.3421, 0.3591], ["O", 0.5286, 0.1962, 0.6727], ["O", 0.842, 0.3216, 0.452], ["O", 0.8031, 0.6396, 0.7878], ["Si", 0.5104, 0.8659, 0.4723], ["O", 0.9767, 0.9393, 0.8649], ["O", 0.2456, 0.2147, 0.5313], ["O", 0.171, 0.5926, 0.462], ["Si", 0.1437, 0.9597, 0.4316], ["O", 0.1931, 0.7521, 0.3541], ["Si", 0.0364, 0.5202, 0.75], ["Si", 0.5708, 0.2567, 0.619], ["O", 0.8233, 0.0159, 0.2575], ["Si", 0.2792, 0.6946, 0.595], ["Si", 0.1703, 0.7751, 0.297], ["Si", 0.38, 0.0284, 0.8626], ["O", 0.7815, 0.7395, 0.6986], ["O", 0.6933, 0.7771, 0.6147], ["Si", 0.0793, 0.6629, 0.4526], ["O", 0.425, 0.8031, 0.3555], ["Si", 0.263, 0.9276, 0.7694], ["O", 0.0561, 0.7532, 0.8687], ["Si", 0.7583, 0.5611, 0.8414], ["O", 0.3529, 0.3152, 0.8102], ["O", 0.0635, 0.3968, 0.4002], ["O", 0.2128, 0.3798, 0.4714], ["O", 0.1282, 0.9208, 0.7931], ["O", 0.6341, 0.9597, 0.4361], ["O", 0.0055, 0.6026, 0.7081], ["O", 0.1737, 0.8261, 0.4341], ["O", 0.9662, 0.5644, 0.4132], ["O", 0.1708, 0.9163, 0.2898], ["Si", 0.093, 0.904, 0.8519], ["O", 0.7164, 0.3926, 0.6228], ["O", 0.4703, 0.9968, 0.9009], ["Si", 0.7361, 0.709, 0.7548], ["Si", 0.0809, 0.3926, 0.5921], ["O", 0.5746, 0.6202, 0.7625], ["O", 0.3466, 0.5443, 0.8041], ["Si", 0.2719, 0.3848, 0.7873], ["O", 0.1355, 0.3577, 0.6418], ["Si", 0.7104, 0.0153, 0.2926], ["O", 0.8047, 0.4127, 0.2734], ["Si", 0.0559, 0.7286, 0.5568], ["Si", 0.4914, 0.3085, 0.8138], ["O", 0.5649, 0.8982, 0.2711], ["Si", 0.0707, 0.9314, 0.6234], ["Si", 0.5133, 0.1594, 0.7297], ["O", 0.7802, 0.8569, 0.7818], ["O", 0.0873, 0.6091, 0.7995], ["O", 0.0095, 0.6751, 0.5014], ["O", 0.4495, 0.2738, 0.5942], ["O", 0.4687, 0.185, 0.849], ["Si", 0.3204, 0.8506, 0.3909], ["O", 0.1105, 0.3115, 0.8057], ["O", 0.3769, 0.8169, 0.4408], ["O", 0.8371, 0.9227, 0.4249], ["O", 0.2579, 0.4777, 0.2294], ["O", 0.5758, 0.2639, 0.329], ["O", 0.9324, 0.378, 0.5961], ["Si", 0.1958, 0.4796, 0.4345], ["O", 0.0134, 0.4566, 0.2123], ["Si", 0.4471, 0.6683, 0.3672], ["O", 0.0879, 0.9484, 0.376], ["O", 0.0535, 0.0649, 0.2994], ["O", 0.5862, 0.1492, 0.5832], ["Si", 0.4282, 0.7799, 0.2935], ["O", 0.9448, 0.9444, 0.6429], ["Si", 0.142, 0.3606, 0.6998], ["Si", 0.9264, 0.4048, 0.4046], ["O", 0.2336, 0.0022, 0.8817], ["O", 0.5967, 0.7381, 0.3896], ["O", 0.5449, 0.1559, 0.4857], ["Sn", 0.6865, 0.3371, 0.4714], ["O", 0.0103, 0.1276, 0.4801], ["Si", 0.0259, 0.6049, 0.8531], ["O", 0.5094, 0.8094, 0.7709], ["O", 0.8361, 0.1158, 0.7943], ["O", 0.1009, 0.8418, 0.6617], ["O", 0.5243, 0.7421, 0.4945], ["Si", 0.1005, 0.3968, 0.2424], ["Sn", 0.615, 0.8103, 0.5582], ["O", 0.7147, 0.1567, 0.2911], ["O", 0.2127, 0.7666, 0.562], ["Si", 0.3062, 0.1554, 0.5714], ["O", 0.3522, 0.0659, 0.7399], ["Si", 0.911, 0.9648, 0.4784], ["O", 0.3841, 0.337, 0.2518], ["O", 0.0117, 0.0028, 0.2066], ["O", 0.5533, 0.2943, 0.7622], ["O", 0.7725, 0.6693, 0.8825], ["O", 0.0038, 0.2285, 0.7195], ["O", 0.2818, 0.0993, 0.4374], ["Si", 0.8424, 0.4495, 0.5847], ["Si", 0.1569, 0.0267, 0.3254], ["O", 0.2969, 0.1659, 0.3343], ["O", 0.094, 0.5506, 0.8924], ["O", 0.8623, 0.5081, 0.8533], ["O", 0.2332, 0.8072, 0.7329], ["O", 0.0248, 0.9172, 0.4716], ["O", 0.7677, 0.0048, 0.8762], ["O", 0.5696, 0.3531, 0.4229], ["O", 0.2984, 0.7747, 0.2689], ["O", 0.5151, 0.9447, 0.5236], ["O", 0.3311, 0.5539, 0.3997], ["Sn", 0.7773, 0.8313, 0.8567], ["O", 0.6048, 0.4422, 0.8406], ["Si", 0.7215, 0.2913, 0.3142], ["Si", 0.4976, 0.677, 0.7984], ["O", 0.3983, 0.0034, 0.3745], ["Si", 0.7897, 0.8554, 0.6609], ["O", 0.3513, 0.9285, 0.8164], ["Si", 0.9666, 0.2539, 0.7745], ["Si", 0.1389, 0.7366, 0.6857], ["O", 0.0308, 0.6529, 0.2754], ["O", 0.7327, 0.9774, 0.3474], ["O", 0.3429, 0.0466, 0.5467], ["O", 0.9228, 0.3699, 0.7692], ["O", 0.1994, 0.5395, 0.5758], ["O", 0.0439, 0.2376, 0.236], ["Si", 0.7033, 0.9009, 0.3991], ["O", 0.7713, 0.4293, 0.5318], ["Sn", 0.4354, 0.1901, 0.3851], ["O", 0.2272, 0.6988, 0.6501], ["O", 0.6014, 0.0902, 0.7435], ["O", 0.5735, 0.7286, 0.8514], ["Si", 0.9842, 0.0816, 0.2507], ["H", 0.3549, 0.2794, 0.2809], ["H", 0.0494, 0.9486, 0.2173], ["H", 0.3105, 0.4338, 0.2381], ["H", 0.4807, 0.3807, 0.2533], ["H", 0.6767, 0.9875, 0.8826], ["H", 0.4239, 0.9071, 0.9146], ["H", 0.8036, 0.0659, 0.8451], ["H", 0.1453, 0.5136, 0.8782]]}, "structure_after_r2scan": {"lattice_angstrom": [[11.46, 0.0, 0.0], [-5.73, 9.924, 0.0], [0.0, 0.0, 27.298]], "sites_fractional": [["Mo", 0.1432, 0.65, 0.0532], ["Se", 0.8108, 0.318, 0.992], ["Se", 0.8106, 0.3177, 0.1142], ["Mo", 0.312, 0.9848, 0.0529], ["Se", 0.9767, 0.6497, 0.9921], ["Se", 0.9771, 0.6509, 0.1141], ["Mo", 0.1441, 0.1516, 0.0534], ["Se", 0.8104, 0.8192, 0.9916], ["Se", 0.811, 0.8178, 0.1138], ["Mo", 0.312, 0.4843, 0.0537], ["Se", 0.9783, 0.1518, 0.9922], ["Se", 0.9773, 0.1521, 0.114], ["Mo", 0.4773, 0.8168, 0.0535], ["Se", 0.1454, 0.4832, 0.9931], ["Se", 0.1448, 0.4841, 0.1138], ["Mo", 0.4771, 0.3183, 0.0539], ["Se", 0.144, 0.9848, 0.9926], ["Se", 0.1454, 0.9834, 0.113], ["Mo", 0.6442, 0.6518, 0.0528], ["Se", 0.3111, 0.3178, 0.9925], ["Se", 0.3102, 0.3174, 0.1149], ["Mo", 0.8117, 0.9851, 0.0532], ["Se", 0.477, 0.6506, 0.9922], ["Se", 0.4785, 0.6513, 0.1145], ["Mo", 0.6441, 0.152, 0.0532], ["Se", 0.3096, 0.8157, 0.9928], ["Se", 0.3104, 0.8172, 0.1141], ["Mo", 0.8107, 0.4842, 0.0532], ["Se", 0.478, 0.1542, 0.9928], ["Se", 0.4776, 0.1511, 0.1144], ["Mo", 0.9768, 0.8169, 0.0527], ["Se", 0.6435, 0.4839, 0.9925], ["Se", 0.6447, 0.4857, 0.1142], ["Mo", 0.9771, 0.3176, 0.0532], ["Se", 0.6443, 0.9845, 0.9931], ["Se", 0.6445, 0.9848, 0.1141], ["O", 0.2708, 0.3652, 0.7275], ["Sn", 0.6824, 0.9724, 0.7535], ["O", 0.4398, 0.6434, 0.3084], ["O", 0.7445, 0.9528, 0.6889], ["O", 0.0715, 0.2811, 0.5539], ["O", 0.8041, 0.9113, 0.5233], ["O", 0.2024, 0.0778, 0.6148], ["O", 0.0388, 0.8552, 0.5699], ["O", 0.0589, 0.4419, 0.2981], ["Si", 0.9689, 0.4973, 0.2687], ["O", 0.952, 0.6075, 0.5925], ["Si", 0.502, 0.0743, 0.5362], ["O", 0.438, 0.7537, 0.593], ["O", 0.1502, 0.4971, 0.7243], ["Si", 0.1414, 0.2496, 0.509], ["O", 0.8253, 0.3293, 0.3641], ["O", 0.5305, 0.1907, 0.6726], ["O", 0.8529, 0.3301, 0.457], ["O", 0.8061, 0.6388, 0.7877], ["Si", 0.5149, 0.8647, 0.4731], ["O", 0.9782, 0.9387, 0.864], ["O", 0.2515, 0.2136, 0.5312], ["O", 0.1746, 0.5933, 0.4625], ["Si", 0.1457, 0.9592, 0.4328], ["O", 0.1975, 0.7541, 0.356], ["Si", 0.0362, 0.5203, 0.7506], ["Si", 0.5753, 0.2554, 0.6198], ["O", 0.8265, 0.0162, 0.2587], ["Si", 0.2775, 0.6924, 0.5943], ["Si", 0.1747, 0.7785, 0.2989], ["Si", 0.3816, 0.0262, 0.862], ["O", 0.7847, 0.7426, 0.6995], ["O", 0.6942, 0.781, 0.6158], ["Si", 0.0818, 0.6623, 0.4526], ["O", 0.4282, 0.8026, 0.357], ["Si", 0.2636, 0.9251, 0.7692], ["O", 0.0569, 0.753, 0.8688], ["Si", 0.7605, 0.5598, 0.8414], ["O", 0.3554, 0.3142, 0.8093], ["O", 0.0671, 0.3938, 0.4023], ["O", 0.2184, 0.3816, 0.4734], ["O", 0.1288, 0.9181, 0.7926], ["O", 0.6372, 0.9593, 0.4368], ["O", 0.0042, 0.6007, 0.7079], ["O", 0.1761, 0.8262, 0.4356], ["O", 0.9713, 0.5637, 0.4124], ["O", 0.1819, 0.9225, 0.2927], ["Si", 0.0946, 0.9035, 0.8517], ["O", 0.7203, 0.3918, 0.6243], ["O", 0.4724, 0.9948, 0.8998], ["Si", 0.7397, 0.7103, 0.7558], ["Si", 0.0811, 0.3917, 0.5915], ["O", 0.5779, 0.6212, 0.7631], ["O", 0.3496, 0.5441, 0.8046], ["Si", 0.2748, 0.3853, 0.7874], ["O", 0.1352, 0.3632, 0.6424], ["Si", 0.7142, 0.0167, 0.2933], ["O", 0.8089, 0.418, 0.2801], ["Si", 0.0557, 0.7273, 0.5563], ["Si", 0.4938, 0.3073, 0.8131], ["O", 0.5677, 0.8991, 0.2729], ["Si", 0.0712, 0.93, 0.623], ["Si", 0.5154, 0.1573, 0.7301], ["O", 0.7827, 0.8567, 0.7836], ["O", 0.0879, 0.612, 0.7992], ["O", 0.0085, 0.6711, 0.5011], ["O", 0.454, 0.2719, 0.5946], ["O", 0.4706, 0.182, 0.8471], ["Si", 0.3257, 0.8516, 0.3922], ["O", 0.1137, 0.312, 0.8056], ["O", 0.3799, 0.8177, 0.4429], ["O", 0.8402, 0.9229, 0.4257], ["O", 0.2573, 0.4833, 0.2305], ["O", 0.5786, 0.2622, 0.3325], ["O", 0.9314, 0.3753, 0.5927], ["Si", 0.2001, 0.4795, 0.4359], ["O", 0.0094, 0.4569, 0.2156], ["Si", 0.4507, 0.6679, 0.3681], ["O", 0.0908, 0.9499, 0.3773], ["O", 0.0592, 0.0688, 0.3002], ["O", 0.5941, 0.1508, 0.5835], ["Si", 0.4311, 0.7796, 0.2944], ["O", 0.9472, 0.9458, 0.6426], ["Si", 0.1433, 0.3635, 0.7005], ["Si", 0.9309, 0.4031, 0.4069], ["O", 0.2359, 0.0022, 0.8807], ["O", 0.6004, 0.7381, 0.3905], ["O", 0.5547, 0.1523, 0.4853], ["Sn", 0.6905, 0.3372, 0.4724], ["O", 0.0161, 0.129, 0.4802], ["Si", 0.0274, 0.6052, 0.8534], ["O", 0.5124, 0.8097, 0.7718], ["O", 0.8388, 0.116, 0.7953], ["O", 0.0999, 0.8391, 0.661], ["O", 0.5288, 0.7407, 0.4953], ["Si", 0.1005, 0.4007, 0.2446], ["Sn", 0.6169, 0.8141, 0.5589], ["O", 0.7186, 0.1586, 0.292], ["O", 0.2131, 0.7669, 0.5615], ["Si", 0.3114, 0.1535, 0.5714], ["O", 0.3543, 0.064, 0.7399], ["Si", 0.9142, 0.9663, 0.4792], ["O", 0.3623, 0.3178, 0.2489], ["O", 0.0054, 0.0018, 0.2072], ["O", 0.5552, 0.294, 0.7611], ["O", 0.7738, 0.6668, 0.8825], ["O", 0.0058, 0.2306, 0.7198], ["O", 0.2847, 0.0981, 0.4393], ["Si", 0.8424, 0.4492, 0.5846], ["Si", 0.1606, 0.0298, 0.3268], ["O", 0.2998, 0.1694, 0.3373], ["O", 0.0969, 0.5504, 0.8914], ["O", 0.8643, 0.5068, 0.8533], ["O", 0.2341, 0.8061, 0.7318], ["O", 0.0264, 0.9164, 0.4727], ["O", 0.7728, 0.0056, 0.8793], ["O", 0.5693, 0.3517, 0.426], ["O", 0.3011, 0.775, 0.2708], ["O", 0.5244, 0.9445, 0.5252], ["O", 0.3354, 0.5542, 0.4012], ["Sn", 0.7786, 0.8305, 0.8593], ["O", 0.6071, 0.4406, 0.8399], ["Si", 0.7245, 0.29, 0.3175], ["Si", 0.5005, 0.677, 0.7993], ["O", 0.4061, 0.0048, 0.3768], ["Si", 0.7928, 0.8584, 0.662], ["O", 0.3514, 0.9248, 0.8159], ["Si", 0.9687, 0.2539, 0.7753], ["Si", 0.1376, 0.734, 0.6854], ["O", 0.0335, 0.6581, 0.2781], ["O", 0.7364, 0.9793, 0.3484], ["O", 0.3509, 0.0468, 0.5465], ["O", 0.9245, 0.3697, 0.7699], ["O", 0.1975, 0.5385, 0.5739], ["O", 0.0455, 0.2419, 0.2399], ["Si", 0.7068, 0.9011, 0.3995], ["O", 0.7631, 0.4319, 0.5333], ["Sn", 0.4373, 0.189, 0.387], ["O", 0.2232, 0.6941, 0.6491], ["O", 0.6043, 0.0892, 0.7443], ["O", 0.576, 0.7284, 0.8522], ["Si", 0.9875, 0.0844, 0.2517], ["H", 0.3552, 0.2782, 0.2812], ["H", 0.0947, 0.0182, 0.1999], ["H", 0.3063, 0.4346, 0.2367], ["H", 0.4512, 0.3428, 0.2374], ["H", 0.686, 0.9936, 0.8897], ["H", 0.4248, 0.9076, 0.9157], ["H", 0.8067, 0.0678, 0.8494], ["H", 0.1597, 0.5266, 0.8779]]}, "definitions": "The barrier for holes is the channel's valence edge less the insulator's, and that for electrons is the insulator's conduction edge less the channel's. By our own rule, the glass's valence edge passes over one filled level for every 20 anions, which in oxides usually puts it 0.2 to 0.7 eV under the highest, and with nitrogen can put it further. Its conduction edge passes over up to as many empty levels that are spread over fewer than ten atoms.", "notes_on_the_results": {"why_null": "Most of this design's stacks have no gap, so charge can cross their interfaces and pin the line-up. The mean barriers are left null, as are those of each stack with no gap."}, "run_times": ["r²SCAN and HSE06 on the channel in our DFT code, 2 runs (3 to 12 atoms): 10 to 58 s each on 16 vCPUs (AMD EPYC).", "melt, quench and vibrations of the glass with PET-MAD, 6 runs (117 atoms): 1,488 to 1,783 s each on 4 vCPUs (Intel Xeon).", "r²SCAN relaxation of the glass in our DFT code, 6 runs (117 atoms): 205 to 580 s each on 16 vCPUs (AMD EPYC, Intel Xeon).", "levels of the glass in our DFT code, once with HSE06 and twice with dielectric-dependent PBE0, 6 runs (117 atoms): 222 to 464 s each on 16 vCPUs (AMD EPYC).", "melt and quench of the film with PET-MAD, 16 runs (150 atoms): 1,483 to 2,950 s each on 4 vCPUs (AMD EPYC, Intel Xeon).", "relaxation of the sheet on the film with PET-MAD and D3, 16 runs (186 atoms): 388 to 868 s each on 4 vCPUs (AMD EPYC, Intel Xeon).", "r²SCAN+rVV10 relaxation of the stack in our DFT code, 16 runs (186 atoms): 90 to 1,015 s each on 16 vCPUs (AMD EPYC, Intel Xeon)."]}